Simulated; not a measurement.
{"formula": "Co6Pt12Cu", "space_group": "R-3", "property": "plasma frequency and Fermi velocity", "method": {"name": "r²SCAN", "program": "The DFT code and BoltzTraP2 26.3.1", "known_error": "In our tests on 28 metals, its plasma frequencies missed the measured ones by 13% in the median and were mostly too high, most of all in the magnets Fe and FeSn, at 1.7 and 2.6 times the measured."}, "notes": ["BoltzTraP2 interpolated the bands from 3299 irreducible k-points. The sums over the Fermi surface are at 300 K, without spin–orbit coupling. The plasma frequency is Drude's, unscreened. All electrons are taken to have one mean free path λ, which isn't calculated. Correlations that make electrons heavier are left out.", "These are the figures of the magnetic order that is given, and can change much with that order.", "The remaining notes are on the crystal's structure and ground state.", "r²SCAN puts the magnetic metals Cr, Fe and Co too low in energy beside many of their compounds, so one that has been made can seem unstable, most of all where that element is among its competing phases.", "r²SCAN can give a metal moments that are too large, or that the real one lacks, and can choose the wrong order."], "values": {"plasma_frequency_eV": 3.49, "rms_fermi_velocity_1e5_m_per_s": 2.89, "resistivity_times_mean_free_path_1e-16_ohm_m2": 15.0, "lowest_plasma_frequency_eV": 3.35, "highest_plasma_frequency_eV": 3.75, "resistivity_times_mean_free_path_along_best_axis_1e-16_ohm_m2": 13.7, "resistivity_times_mean_free_path_along_worst_axis_1e-16_ohm_m2": 15.8, "spin_polarisation_of_current_percent": 61}, "structure": {"cell": {"a": 11.791, "c": 6.626}, "sites": [["Co", "18f", 0.0343, 0.2838, 0.3327], ["Pt", "18f", 0.0124, 0.1413, 0.6638], ["Pt", "18f", 0.0663, 0.5587, 0.6702], ["Cu", "3a", 0, 0, 0]], "relaxed_in": "r²SCAN", "starting_structure": "a calculated one from the Alexandria database"}, "ground_state": {"method": "r²SCAN", "program": "dft", "energy_above_hull_meV_per_atom": 53, "magnetic_order": "ferromagnetic"}, "notes_on_the_results": {"notes": ["The plasma frequency is 3.35 eV in the ab plane and 3.75 along c, with a root mean square of 3.49.", "The resistivity times λ is 15.8 × 10⁻¹⁶ Ω m² in the ab plane and 13.7 along c, with a harmonic mean of 15.0.", "The mean plasma frequency is 3.13 eV for the majority spin and 1.54 eV for the minority spin, which add in squares. In these sums the two spins have 0.28 and 0.50 states per eV and atom, with root-mean-square velocities of 4.36 and 1.59 × 10⁵ m/s. With one relaxation time, the current's spin polarisation is 61%, in favour of the majority spin."]}, "run_times": {"this_property": ["r²SCAN single point with band energies, 32 runs (19 atoms, 392 k-points, spin-polarised): from 51 s (bands at 160 k-points) to 4.7 min (bands at 220 k-points) on 16 vCPUs, summing to 85 min.", "BoltzTraP2, band interpolation and Boltzmann transport, 4 runs (19 atoms): from 11 s (24 bands, 60 irreducible k-points) to 31 s (25 bands, 400 irreducible k-points) on 4 vCPUs (AMD EPYC), summing to 82 s.", "BoltzTraP2, band interpolation and Boltzmann transport (19 atoms, 25 bands, 3,299 irreducible k-points): 50 s on 32 vCPUs (AMD EPYC).", "Together these used 23 vCPU-hours."]}}